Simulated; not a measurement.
{"series": "On ZnF₂(110) with one added ZnF₂ unit, one Zn atom takes one Me₂amd after another", "what_changes": "their number", "about": "These values are gathered from the members' own records, and the series may have further members that aren't given here. A pair of members is compared in the methods that have both. The methods disagree on it if two put it in opposite orders, each by more than any stated margin, and it's otherwise too close to tell if one is within that margin. Signs are counted likewise. A percentage is null where the mean size is within the margin. Agreement between methods doesn't show that they're right.", "quantities": [{"quantity": "the energy to take up the last ligand from its acid, in eV", "methods_and_checks": ["A model of a step in thermal atomic layer etching. Materials and reagents are varied systematically, so this pair needn't be a known or workable etch. Each value is the energy of its equation's right side less the left, so a large positive one is a very unfavourable step. What isn't in square brackets is a gas. Each gas is the one written molecule, though some would condense or form dimers, as those of Al and Ga do strongly. Plane-wave PAW DFT, with no zero-point terms. Learned potentials proposed the structures, r²SCAN+rVV10 converged them, and any other method is a single point on those. RPBE has no dispersion term, so can put a state that dispersion binds, as it does a large adsorbed molecule, far too high. This sort missed our check against the temperatures at which chlorosilanes and TiCl₄ begin to etch fluoride powders, which tests only an order. Over 17 cases, the energy of an atom's whole removal from one flat face in r²SCAN+rVV10 put 28 of 38 like pairs (74%) in the measured order, where the mark was 75% and chance gives 50%. Those cases rest on seven slabs, and no other ligand or sort of surface was tested. With two or more ligands on the atom, one search alone can miss a far lower form. "], "members": [{"member": "1", "note": "[surface] + H(Me₂amd) → [Zn with 1 Me₂amd] + HF. Me₂amd is N,N'-dimethylacetamidinate.", "r²SCAN+rVV10": -0.57, "HSE06-D3(BJ)": -0.48, "rev-vdW-DF2": -0.51, "RPBE": 0.65, "ωB97M-V": -0.6}, {"member": "2", "note": "[Zn with 1 Me₂amd] + H(Me₂amd) → [Zn with 2 Me₂amd] + HF. Me₂amd is N,N'-dimethylacetamidinate.", "r²SCAN+rVV10": -0.33, "HSE06-D3(BJ)": -0.4, "rev-vdW-DF2": -0.36, "RPBE": 0.47, "ωB97M-V": -0.33}], "agreement": {"margin": 0.03, "all methods but RPBE": {"on_each_member's_sign": {"agree": 2, "disagree": 0}, "on_each_pair's_order": {"agree": 1, "disagree": 0}}, "all methods": {"on_each_member's_sign": {"agree": 0, "disagree": 2}, "on_each_pair's_order": {"agree": 0, "disagree": 1}}, "HSE06-D3(BJ) against r²SCAN+rVV10": {"on_each_member's_sign": {"agree": 2, "disagree": 0}, "on_each_pair's_order": {"agree": 1, "disagree": 0}, "mean_difference": 0.01, "mean_absolute_difference_as_percent_of_the_mean_size": 17.8, "mean_absolute_difference_in_changes_between_members_as_percent_of_their_mean_size": 66.7}, "rev-vdW-DF2 against r²SCAN+rVV10": {"on_each_member's_sign": {"agree": 2, "disagree": 0}, "on_each_pair's_order": {"agree": 1, "disagree": 0}, "mean_difference": 0.015, "mean_absolute_difference_as_percent_of_the_mean_size": 10.0, "mean_absolute_difference_in_changes_between_members_as_percent_of_their_mean_size": 37.5}, "ωB97M-V against r²SCAN+rVV10": {"on_each_member's_sign": {"agree": 2, "disagree": 0}, "on_each_pair's_order": {"agree": 1, "disagree": 0}, "mean_difference": -0.015, "mean_absolute_difference_as_percent_of_the_mean_size": 3.3, "mean_absolute_difference_in_changes_between_members_as_percent_of_their_mean_size": 12.5}, "RPBE against r²SCAN+rVV10": {"on_each_member's_sign": {"agree": 0, "disagree": 2}, "on_each_pair's_order": {"agree": 0, "disagree": 1}, "mean_difference": 1.01, "mean_absolute_difference_as_percent_of_the_mean_size": 224.4, "mean_absolute_difference_in_changes_between_members_as_percent_of_their_mean_size": 175.0}}}, {"quantity": "the energy for the atom to leave with its ligands, in eV", "methods_and_checks": ["A model of a step in thermal atomic layer etching. Materials and reagents are varied systematically, so this pair needn't be a known or workable etch. Each value is the energy of its equation's right side less the left, so a large positive one is a very unfavourable step. What isn't in square brackets is a gas. Each gas is the one written molecule, though some would condense or form dimers, as those of Al and Ga do strongly. Plane-wave PAW DFT, with no zero-point terms. Learned potentials proposed the structures, r²SCAN+rVV10 converged them, and any other method is a single point on those. RPBE has no dispersion term, so can put a state that dispersion binds, as it does a large adsorbed molecule, far too high. This sort missed our check against the temperatures at which chlorosilanes and TiCl₄ begin to etch fluoride powders, which tests only an order. Over 17 cases, the energy of an atom's whole removal from one flat face in r²SCAN+rVV10 put 28 of 38 like pairs (74%) in the measured order, where the mark was 75% and chance gives 50%. Those cases rest on seven slabs, and no other ligand or sort of surface was tested. With two or more ligands on the atom, one search alone can miss a far lower form. "], "members": [{"member": "1", "note": "[Zn with 1 Me₂amd] → [vacancy] + ZnF(Me₂amd).", "r²SCAN+rVV10": 2.98, "HSE06-D3(BJ)": 2.45, "rev-vdW-DF2": 2.22, "RPBE": 0.11, "ωB97M-V": 2.87}, {"member": "2", "note": "[Zn with 2 Me₂amd] → [vacancy] + Zn(Me₂amd)₂.", "r²SCAN+rVV10": 3.38, "HSE06-D3(BJ)": 2.89, "rev-vdW-DF2": 2.72, "RPBE": -0.07, "ωB97M-V": 3.3}], "agreement": {"margin": 0.03, "all methods but RPBE": {"on_each_member's_sign": {"agree": 2, "disagree": 0}, "on_each_pair's_order": {"agree": 1, "disagree": 0}}, "all methods": {"on_each_member's_sign": {"agree": 1, "disagree": 1}, "on_each_pair's_order": {"agree": 0, "disagree": 1}}, "HSE06-D3(BJ) against r²SCAN+rVV10": {"on_each_member's_sign": {"agree": 2, "disagree": 0}, "on_each_pair's_order": {"agree": 1, "disagree": 0}, "mean_difference": -0.51, "mean_absolute_difference_as_percent_of_the_mean_size": 16.0, "mean_absolute_difference_in_changes_between_members_as_percent_of_their_mean_size": 10.0}, "rev-vdW-DF2 against r²SCAN+rVV10": {"on_each_member's_sign": {"agree": 2, "disagree": 0}, "on_each_pair's_order": {"agree": 1, "disagree": 0}, "mean_difference": -0.71, "mean_absolute_difference_as_percent_of_the_mean_size": 22.3, "mean_absolute_difference_in_changes_between_members_as_percent_of_their_mean_size": 25.0}, "ωB97M-V against r²SCAN+rVV10": {"on_each_member's_sign": {"agree": 2, "disagree": 0}, "on_each_pair's_order": {"agree": 1, "disagree": 0}, "mean_difference": -0.095, "mean_absolute_difference_as_percent_of_the_mean_size": 3.0, "mean_absolute_difference_in_changes_between_members_as_percent_of_their_mean_size": 7.5}, "RPBE against r²SCAN+rVV10": {"on_each_member's_sign": {"agree": 1, "disagree": 1}, "on_each_pair's_order": {"agree": 0, "disagree": 1}, "mean_difference": -3.16, "mean_absolute_difference_as_percent_of_the_mean_size": 99.4, "mean_absolute_difference_in_changes_between_members_as_percent_of_their_mean_size": 145.0}}}, {"quantity": "the energy of the whole removal from this site, in eV", "methods_and_checks": ["A model of a step in thermal atomic layer etching. Materials and reagents are varied systematically, so this pair needn't be a known or workable etch. Each value is the energy of its equation's right side less the left, so a large positive one is a very unfavourable step. What isn't in square brackets is a gas. Each gas is the one written molecule, though some would condense or form dimers, as those of Al and Ga do strongly. Plane-wave PAW DFT, with no zero-point terms. Learned potentials proposed the structures, r²SCAN+rVV10 converged them, and any other method is a single point on those. RPBE has no dispersion term, so can put a state that dispersion binds, as it does a large adsorbed molecule, far too high. This sort missed our check against the temperatures at which chlorosilanes and TiCl₄ begin to etch fluoride powders, which tests only an order. Over 17 cases, the energy of an atom's whole removal from one flat face in r²SCAN+rVV10 put 28 of 38 like pairs (74%) in the measured order, where the mark was 75% and chance gives 50%. Those cases rest on seven slabs, and no other ligand or sort of surface was tested. With two or more ligands on the atom, one search alone can miss a far lower form. "], "members": [{"member": "1", "note": "[surface] + H(Me₂amd) → [vacancy] + ZnF(Me₂amd) + HF.", "r²SCAN+rVV10": 2.42, "HSE06-D3(BJ)": 1.97, "rev-vdW-DF2": 1.71, "RPBE": 0.76, "ωB97M-V": 2.27}, {"member": "2", "note": "[surface] + 2 H(Me₂amd) → [vacancy] + Zn(Me₂amd)₂ + 2 HF.", "r²SCAN+rVV10": 2.49, "HSE06-D3(BJ)": 2.02, "rev-vdW-DF2": 1.84, "RPBE": 1.05, "ωB97M-V": 2.37}], "agreement": {"margin": 0.03, "all methods but RPBE": {"on_each_member's_sign": {"agree": 2, "disagree": 0}, "on_each_pair's_order": {"agree": 1, "disagree": 0}}, "all methods": {"on_each_member's_sign": {"agree": 2, "disagree": 0}, "on_each_pair's_order": {"agree": 1, "disagree": 0}}, "HSE06-D3(BJ) against r²SCAN+rVV10": {"on_each_member's_sign": {"agree": 2, "disagree": 0}, "on_each_pair's_order": {"agree": 1, "disagree": 0}, "mean_difference": -0.46, "mean_absolute_difference_as_percent_of_the_mean_size": 18.7, "mean_absolute_difference_in_changes_between_members_as_percent_of_their_mean_size": 28.6}, "rev-vdW-DF2 against r²SCAN+rVV10": {"on_each_member's_sign": {"agree": 2, "disagree": 0}, "on_each_pair's_order": {"agree": 1, "disagree": 0}, "mean_difference": -0.68, "mean_absolute_difference_as_percent_of_the_mean_size": 27.7, "mean_absolute_difference_in_changes_between_members_as_percent_of_their_mean_size": 85.7}, "ωB97M-V against r²SCAN+rVV10": {"on_each_member's_sign": {"agree": 2, "disagree": 0}, "on_each_pair's_order": {"agree": 1, "disagree": 0}, "mean_difference": -0.135, "mean_absolute_difference_as_percent_of_the_mean_size": 5.5, "mean_absolute_difference_in_changes_between_members_as_percent_of_their_mean_size": 42.9}, "RPBE against r²SCAN+rVV10": {"on_each_member's_sign": {"agree": 2, "disagree": 0}, "on_each_pair's_order": {"agree": 1, "disagree": 0}, "mean_difference": -1.55, "mean_absolute_difference_as_percent_of_the_mean_size": 63.1, "mean_absolute_difference_in_changes_between_members_as_percent_of_their_mean_size": 314.3}}}, {"quantity": "the energy of the whole removal from the bulk crystal, in eV", "methods_and_checks": ["A model of a step in thermal atomic layer etching. Materials and reagents are varied systematically, so this pair needn't be a known or workable etch. Each value is the energy of its equation's right side less the left, so a large positive one is a very unfavourable step. What isn't in square brackets is a gas. Each gas is the one written molecule, though some would condense or form dimers, as those of Al and Ga do strongly. Plane-wave PAW DFT, with no zero-point terms. Learned potentials proposed the structures, r²SCAN+rVV10 converged them, and any other method is a single point on those. RPBE has no dispersion term, so can put a state that dispersion binds, as it does a large adsorbed molecule, far too high. This sort missed our check against the temperatures at which chlorosilanes and TiCl₄ begin to etch fluoride powders, which tests only an order. Over 17 cases, the energy of an atom's whole removal from one flat face in r²SCAN+rVV10 put 28 of 38 like pairs (74%) in the measured order, where the mark was 75% and chance gives 50%. Those cases rest on seven slabs, and no other ligand or sort of surface was tested. With two or more ligands on the atom, one search alone can miss a far lower form. "], "members": [{"member": "1", "note": "[Zn's share of the crystal] + H(Me₂amd) → ZnF(Me₂amd) + HF.", "r²SCAN+rVV10": 2.71, "HSE06-D3(BJ)": 2.39, "rev-vdW-DF2": 2.09, "RPBE": 1.31, "ωB97M-V": 2.59}, {"member": "2", "note": "[Zn's share of the crystal] + 2 H(Me₂amd) → Zn(Me₂amd)₂ + 2 HF.", "r²SCAN+rVV10": 2.78, "HSE06-D3(BJ)": 2.44, "rev-vdW-DF2": 2.22, "RPBE": 1.6, "ωB97M-V": 2.7}], "agreement": {"margin": 0.03, "all methods but RPBE": {"on_each_member's_sign": {"agree": 2, "disagree": 0}, "on_each_pair's_order": {"agree": 1, "disagree": 0}}, "all methods": {"on_each_member's_sign": {"agree": 2, "disagree": 0}, "on_each_pair's_order": {"agree": 1, "disagree": 0}}, "HSE06-D3(BJ) against r²SCAN+rVV10": {"on_each_member's_sign": {"agree": 2, "disagree": 0}, "on_each_pair's_order": {"agree": 1, "disagree": 0}, "mean_difference": -0.33, "mean_absolute_difference_as_percent_of_the_mean_size": 12.0, "mean_absolute_difference_in_changes_between_members_as_percent_of_their_mean_size": 28.6}, "rev-vdW-DF2 against r²SCAN+rVV10": {"on_each_member's_sign": {"agree": 2, "disagree": 0}, "on_each_pair's_order": {"agree": 1, "disagree": 0}, "mean_difference": -0.59, "mean_absolute_difference_as_percent_of_the_mean_size": 21.5, "mean_absolute_difference_in_changes_between_members_as_percent_of_their_mean_size": 85.7}, "ωB97M-V against r²SCAN+rVV10": {"on_each_member's_sign": {"agree": 2, "disagree": 0}, "on_each_pair's_order": {"agree": 1, "disagree": 0}, "mean_difference": -0.1, "mean_absolute_difference_as_percent_of_the_mean_size": 3.6, "mean_absolute_difference_in_changes_between_members_as_percent_of_their_mean_size": 57.1}, "RPBE against r²SCAN+rVV10": {"on_each_member's_sign": {"agree": 2, "disagree": 0}, "on_each_pair's_order": {"agree": 1, "disagree": 0}, "mean_difference": -1.29, "mean_absolute_difference_as_percent_of_the_mean_size": 47.0, "mean_absolute_difference_in_changes_between_members_as_percent_of_their_mean_size": 314.3}}}]}